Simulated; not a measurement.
{"formula": "VPd3Au2", "space_group": "Cmmm", "property": "magnetic ground state among collinear orders", "method": {"name": "r²SCAN", "program": "dft", "known_error": "On metals of V to Ni other than oxides and halides in our tests, it told rightly whether a magnet has a net moment or is an antiferromagnet in 82 of 96, made strong magnets' net moments 14% too large on average, and gave moments to 13 of 22 that have no magnetic order. Its competing phases and elements may have used any of our builds. Put on one zero, their energies agreed within 0.13 meV per atom in nine of ten, but about one magnetic run in fifty ended in another state."}, "notes": ["The moments are spins alone, and a site's is that within a sphere whose radius is about 0.4 of its atom's shortest bond.", "A label such as Pd2 counts that element's sites, in the structure's order.", "The values with spin–orbit coupling rest on a further run, with no atom moved and the spins started along c. All the others leave it out.", "Plain r²SCAN's moments in the antiferromagnetic metals that we tested were about right where the measured ones are large, but 1 to 2 μB too high where those are about 2 μB or less. Plain r²SCAN also gives moments, small or large, to many metals that have no magnetic order."], "caution": "Some of these results are doubtful; see the notes after them.", "values": {"magnetic_order": "antiferromagnetic", "kind_of_order_is_decided_in_this_method": true, "net_moment_μB_per_formula_unit": 0.0, "site_moments_μB": {"V": [1.78, -1.78], "Pd2": [0.03, -0.03]}, "with_spin_orbit": {"sizes_of_spin_moments_μB": {"V": 1.76}}, "without_it_on_the_same_k_points": {"sizes_of_spin_moments_μB": {"V": 1.77}}, "list_of_orders": [{"order": "the ground state's order (spins opposed in half of the V–V pairs at 2.84 Å, all at 4.02 Å and all at 7.75 Å)", "energy_meV_per_magnetic_atom": -26}, {"order": "spins opposed in none of the V–V pairs at 2.84 Å, all at 4.02 Å and none at 7.75 Å", "energy_meV_per_magnetic_atom": -21}, {"order": "spins opposed in none of the V–V pairs at 2.84 Å, all at 4.02 Å and all at 7.75 Å", "energy_meV_per_magnetic_atom": -19.0}, {"order": "spins opposed in half of the V–V pairs at 2.84 Å, none at 4.02 Å and all at 7.75 Å", "energy_meV_per_magnetic_atom": -15.0}, {"order": "parallel spins", "energy_meV_per_magnetic_atom": 0}, {"order": "spins opposed in all of the V–V pairs at 2.84 Å, none at 4.02 Å and all at 7.75 Å", "energy_meV_per_magnetic_atom": 7.1}]}, "structure": {"cell": {"a": 3.994, "b": 12.037, "c": 7.788}, "sites": [["V", "4i", 0, 0.1661, 0], ["Pd", "4k", 0, 0, 0.2424], ["Pd", "8n", 0, 0.3301, 0.2309], ["Au", "2b", 0.5, 0, 0], ["Au", "2c", 0.5, 0, 0.5], ["Au", "4j", 0, 0.1682, 0.5]], "relaxed_in": "r²SCAN", "starting_structure": "a calculated one from the Alexandria database"}, "ground_state": {"method": "r²SCAN", "program": "dft", "energy_above_hull_meV_per_atom": 0}, "notes_on_the_results": {"notes": ["By their coarse meshes of k-points, the list's energies can be several meV off.", "Spins are opposed in half of the V–V pairs at 2.84 Å and in all at 4.00 Å. The spins form (111) layers 1.1 to 2.3 Å apart, two up and two down.", "This is the lowest state found from 13 collinear starts. The list's distances and energies, per V, are from rougher runs with fewer k-points, on the structure relaxed from parallel spins. With the two compared states relaxed and with the full k-points, this state lies 29 meV per V below parallel spins. The list leaves out further states, from −11.6 up.", "By our own fit to the orders' energies, the couplings compete. So a non-collinear order, which this search leaves out, may be lower."]}}